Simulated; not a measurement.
{"title": "HF breaking the Si–Si dimer bond of (*Si)₂(*SiBr)SiBr, on Si(100)-(2×1), with one Br on each dimer atom", "sort": "cleavage of a dimer bond", "process": "chemical etching, by neutral molecules or atoms in a vacuum, with no ions, light or solvent", "equation": "(*Si)₂(*SiBr)SiBr + HF(g) → (*Si)₂SiBrF + *SiHBr", "notation": "A star marks an atom that is bound to the rest of the solid, a dot a dangling bond, and (g) one molecule or atom in the gas.", "surface": "Si(100)-(2×1), with one Br on each dimer atom.", "molecules": ["HF, hydrogen fluoride"], "series": [{"series": "A molecule breaks one of a surface atom's bonds (the proton's relay: none; the surface: Si(100)-(2×1), with one Br on each dimer atom; the site: 1; the bond: to *SiBr (a dimer bond); the atom's end groups: Br; the atom's bonds to the solid: 3)", "what_changes": "the etchant", "here": "HF"}, {"series": "A molecule breaks one of a surface atom's bonds (the etchant: HF; the proton's relay: none; the atom's end groups: Br; the atom's bonds to the solid: 3; the kind of bond: one to the solid)", "what_changes": "the surface and its site", "here": "Si(100)-(2×1), with one Br on each dimer atom; site 1; (*Si)₂(*SiBr)SiBr; bond to *SiBr (a dimer bond)"}, {"series": "A molecule breaks one of a surface atom's bonds (the etchant: HF; the proton's relay: none; the surface: Si(100)-(2×1), with one Br on each dimer atom; the site: 1; the atom's end groups at first: Br; the kind of bond: one to the solid; the earlier steps' gas: Br₂)", "what_changes": "the number of earlier steps on that atom", "here": "0, (*Si)₂(*SiBr)SiBr, bond to *SiBr (a dimer bond)"}], "method": {"slab": "The slab was cut from the bulk crystal, with 7 atomic layers and an H-capped back. The lowest 2 layers and their H are held. For this record DFT relaxed all but the 32 held atoms of the slab's 80 (Si₅₆H₁₆Br₈), in a periodic cell of 10.87 by 10.87 Å at 90° (1.18 nm²) that is 27.5 Å high. The cell's sides and the held atoms' places were set beforehand, with our DFT code, another plane-wave PAW code.", "dft": "Plane-wave PAW DFT in VASP 6.6.1, with a cutoff of 500 eV, a 2×2 mesh of k-points shifted from Γ by 0.5 and 0.5 of a step, Gaussian smearing of 0.01 eV and a dipole correction. Each gas is one molecule in a box, at the same cutoff. The PAW datasets are VASP's Br_GW, F_GW_new, H_GW and Si, whose projectors are applied in real space on slabs. Structures were converged on r²SCAN+rVV10's own forces, to 0.03 eV/Å unless a doubt says otherwise, by our optimiser, in which a learned potential only chooses the next point. A few later relaxations took BFGS steps instead. Each energy is then a single point from a fresh start, with its total moment held at a whole number. Where a closed shell on a slab had orbitals that polarise easily, or a narrow gap, a start with opposed moments was tried too, and a triplet if that won, if the gap was narrow or, in r²SCAN+rVV10, if one atom had filled and empty levels close together. A molecule with a small gap was tried at other total moments. Other methods began from r²SCAN+rVV10's moments, and on a slab kept an open shell's total. The lowest state is given, and that search can miss a lower one. The values in HSE06-D3(BJ), rev-vdW-DF2 and RPBE are such single points on r²SCAN+rVV10's structures, and not those methods' own minima or saddles. RPBE has no dispersion term, so can put a state that dispersion binds, as it does a large adsorbed molecule, far too high. Short launches in RPBE start each run, seed its spins, and print the charges of r²SCAN+rVV10's orbitals, which they then hold still. Their energies and forces, of which VASP can warn, aren't used. HSE06's exact exchange is on VASP's coarser grid (PRECFOCK = Fast), which by an estimate puts about 1% of such cases off by 0.02 to 0.05 eV, or over 10% of a small value.", "search": "Paths were searched with the potential PET-MAD (PET-MAD-S 1.6, learned from r²SCAN without spin), with D3(BJ) added. From 1 choice of reacting atoms it relaxed 80 poses with the bonds half made, tried to climb from 5 of them to saddles, and drove the bonds from 26 other starts, and found 0 paths. 2 of the lowest paths were then tried in DFT. The record gives one that runs downhill from the gas if there is one, and otherwise the lowest, preferring those without side reactions. Each saddle has a negative curvature in DFT, and was followed down on both sides. A lower path, or another reaction altogether, may exist. Any barrier between the gas and the path's start wasn't searched for in DFT. Beside those counts, a second search from 25 new starts, with another learned potential, offered DFT two further paths. The path that is given came from it. The lowest product was also sought by a second search, from new starts. DFT also relaxed an adsorbed form that an earlier search had met on this surface, for this step or another. That gave the adsorbed complex.", "clusters": "A value “on a cluster” is the slab's in HSE06-D3(BJ), plus the named method's less HSE06-D3(BJ)'s on H13Br2FSi9, which is cut from each structure around the reacting atoms, with H on its 12 cut bonds. A gas is its own cluster. Those runs are PySCF's, all-electron and scalar-relativistic (X2C), with density fitting and no counterpoise correction. The functionals are in x2c-TZVPPall with added diffuse functions, and the VV10 and rVV10 terms are evaluated on densities that were converged without them. Whatever the cluster leaves out, such as most of a molecule's binding by dispersion, stays the hybrid's. As a test of the cut, the change from r²SCAN+rVV10 to HSE06-D3(BJ) in the barrier differs by 0.12 eV between cluster and slab, or 6% of that value. In six steps of deposition, ωB97M-V's values on a cluster lay a mean 0.07 eV (6%) from its values on the whole slab in our DFT code, mostly binding more, and 0.19 eV (25%) for one adsorption.", "zero_point_terms": "They are harmonic, from the vibrations of 10 atoms at and around the reacting bonds, with all the others held. DFT's are from central differences of 0.03 Å, which soften the turning of an X–H, so that a free H₂'s or HF's reads up to about 200i cm⁻¹. "}, "known_errors": ["Where 17 saddles from the same search were set against experiments, mostly for small molecules on silicon and metals, r²SCAN+rVV10's energy from the gas was off by 0.38 eV on average (70% of their mean size), and too low in 16. Against seven measured activation energies of eliminations from silanes, halodisilanes and germanes in the gas, r²SCAN+rVV10 with zero-point terms was off by 0.18 eV on average (8%), and missed our mark on the changes between like reactions (0.28 eV off, or about 100% of their mean size). On those molecules ωB97M-V (7%) and CCSD(T) (5%) met our marks. The highest step of one atom's removal didn't predict the measured activation energies of eight whole etches of Si and SiO₂, and missed our mark. Three of those, all by halogens or their atoms, had a stage for which no path to a stable product was found, and the other five were off by 0.8 eV on average (about 80%). These checks, and any counts of repeated searches, are from calculations in our DFT code, another code. The quickest 26 of 28 steps that were searched afresh in both codes had the same sort of outcome, though in one a search found only a part of the path. Their r²SCAN+rVV10 barriers and other energies differed by a mean 0.018 eV (under 2%), and by at most 0.05 eV but for two reaction energies (0.13 and 0.28 eV), whose searches probably found different products. The other 2 weren't compared.", "In a random 44 steps with a whole barrier, a harder search from another seed moved that by a mean 0.04 eV (3%), and lowered no highest saddle by over 0.05 eV, but in two it found only a barrier 0.3 or 0.5 eV (5 or 48%) higher. Of eight with a partial or stray path, it lowered one by 1.05 eV (75% of those barriers' mean). Of 11 with no barrier, it gave a saddle in one. ", "Energies are electronic ones, extrapolated to no smearing, with no zero-point, thermal or entropy terms and no spin–orbit coupling. They hold for this slab and coverage, and the slab's size wasn't varied for this case."], "reacting_bonds": {"mechanism_searched": "The reacting Si atom gains F, and the Si atom from which it parts gains H.", "site_and_mechanism": "directly", "bonds_to_form": ["Si49–F81", "Si52–H82"], "bonds_to_break": ["F81–H82", "Si49–Si52"]}, "outcome": "One saddle was found on the path.", "values": [{"quantity": "barrier", "definition": "The energy of the saddle less that of the adsorbed complex. The path itself starts 0.04 eV above the latter, and no barrier between those two was calculated.", "eV": {"r²SCAN+rVV10": 1.97, "HSE06-D3(BJ)": 2.0, "rev-vdW-DF2": 1.83, "RPBE": 2.01, "ωB97M-V on a cluster": 2.04}, "agreement": "The slab's 3 methods with dispersion span 0.17 eV, or 9% of r²SCAN+rVV10's value.", "zero_point_term_to_add_eV": {"r²SCAN+rVV10": -0.12}}, {"quantity": "saddle's energy from the gas", "definition": "The energy of the saddle less that of the reactants apart. It's negative where the saddle lies below the gas's level.", "eV": {"r²SCAN+rVV10": 1.72, "HSE06-D3(BJ)": 1.88, "rev-vdW-DF2": 1.65, "RPBE": 2.34, "ωB97M-V on a cluster": 1.91}, "agreement": "The slab's 3 methods with dispersion agree on the sign, and span 0.23 eV, or 13% of r²SCAN+rVV10's value. RPBE, without dispersion, has the same sign as r²SCAN+rVV10.", "zero_point_term_to_add_eV": {"r²SCAN+rVV10": -0.07}}, {"quantity": "reverse barrier", "definition": "The energy of the saddle less that of the path's end.", "eV": {"r²SCAN+rVV10": 1.98, "HSE06-D3(BJ)": 1.98, "rev-vdW-DF2": 1.81, "RPBE": 1.77, "ωB97M-V on a cluster": 2.22}, "agreement": "The slab's 3 methods with dispersion span 0.17 eV, or 9% of r²SCAN+rVV10's value.", "zero_point_term_to_add_eV": {"r²SCAN+rVV10": -0.11}}, {"quantity": "largest rise", "definition": "Each method's own largest rise from one state to a later one, between the reactants and the products, among the states that it calculated. In r²SCAN+rVV10 it's from the adsorbed complex to the saddle.", "eV": {"r²SCAN+rVV10": 1.97, "HSE06-D3(BJ)": 2.0, "rev-vdW-DF2": 1.83, "RPBE": 2.34, "ωB97M-V on a cluster": 2.04}, "agreement": "The slab's 3 methods with dispersion span 0.17 eV, or 9% of r²SCAN+rVV10's value.", "zero_point_term_to_add_eV": {"r²SCAN+rVV10": -0.12}}, {"quantity": "adsorption energy", "definition": "The energy of the adsorbed complex less that of the reactants apart. It's negative where the gas binds, before it reacts. Only places near the reacting sites were searched.", "eV": {"r²SCAN+rVV10": -0.25, "HSE06-D3(BJ)": -0.12, "rev-vdW-DF2": -0.18, "RPBE": 0.33, "ωB97M-V on a cluster": -0.13}, "agreement": "The slab's 3 methods with dispersion agree on the sign, and span 0.13 eV, or 52% of r²SCAN+rVV10's value. RPBE, without dispersion, has the opposite sign to r²SCAN+rVV10.", "zero_point_term_to_add_eV": {"r²SCAN+rVV10": 0.05}}, {"quantity": "reaction energy", "definition": "The energy of the path's end less that of the reactants apart. It's negative where the step releases energy. The product is the minimum in which this path ends, and may not be the lowest.", "eV": {"r²SCAN+rVV10": -0.26, "HSE06-D3(BJ)": -0.11, "rev-vdW-DF2": -0.16, "RPBE": 0.57, "ωB97M-V on a cluster": -0.31}, "agreement": "The slab's 3 methods with dispersion agree on the sign, and span 0.15 eV, or 58% of r²SCAN+rVV10's value. RPBE, without dispersion, has the opposite sign to r²SCAN+rVV10.", "zero_point_term_to_add_eV": {"r²SCAN+rVV10": 0.03}}, {"quantity": "reaction energy to the lowest product found", "definition": "The same equation's energy, to the lowest product found, which was built from another form of it by exchanging the places of unlike groups on one or two atoms, and relaxed by DFT. No path to that product was calculated. This case's series take this value. Its route or site: directly. In it Si49 is bonded to F81, Br73, Si48 and Si41; Si52 is bonded to H82, Br76, Si43 and Si44; F81 is bonded to Si49; H82 is bonded to Si52.", "eV": {"r²SCAN+rVV10": -0.91, "HSE06-D3(BJ)": -0.71, "rev-vdW-DF2": -0.76, "RPBE": -0.19}, "agreement": "The slab's 3 methods with dispersion agree on the sign, and span 0.20 eV, or 22% of r²SCAN+rVV10's value. RPBE, without dispersion, has the same sign as r²SCAN+rVV10."}], "rate_constants": {"about": "log₁₀ of rates in s⁻¹ over one saddle at one site, by harmonic transition-state theory. Each takes its method's energies, and r²SCAN+rVV10's quantum vibrations of the atoms that the zero-point terms cover, with those under 50 cm⁻¹ raised to that. The spread is that of the methods with dispersion. It isn't the whole error, since tunnelling, other paths, anharmonic motion and the other atoms' entropy are left out. None is given where a barrier is too low for the theory, or from a molecule that the method binds by under 3kT. They haven't been checked against measurements, and aren't rates of growth or etching.", "tables": [{"of": "From the gas over the saddle. It's for a free site and an ideal gas at 1 Torr, and holds while adsorbed molecules mostly desorb again. None is given where they would mostly fill the site.", "rates": [{"celsius": 25, "log10_per_second": {"r²SCAN+rVV10": -24.7, "HSE06-D3(BJ)": -27.4, "rev-vdW-DF2": -23.5, "RPBE": -35.2, "ωB97M-V on a cluster": -27.9}, "spread_in_decades": 4.4}, {"celsius": 250, "log10_per_second": {"r²SCAN+rVV10": -12.8, "HSE06-D3(BJ)": -14.4, "rev-vdW-DF2": -12.2, "RPBE": -18.8, "ωB97M-V on a cluster": -14.6}, "spread_in_decades": 2.4}, {"celsius": 600, "log10_per_second": {"r²SCAN+rVV10": -6.4, "HSE06-D3(BJ)": -7.3, "rev-vdW-DF2": -6.0, "RPBE": -10.0, "ωB97M-V on a cluster": -7.5}, "spread_in_decades": 1.5}]}, {"of": "From the adsorbed complex over the saddle. The molecule can desorb instead, so this doesn't rank gases by how readily they react.", "rates": [{"celsius": 25, "log10_per_second": {"r²SCAN+rVV10": -18.6, "HSE06-D3(BJ)": null, "rev-vdW-DF2": -16.3, "RPBE": null, "ωB97M-V on a cluster": -19.9}}, {"celsius": 250, "log10_per_second": {"r²SCAN+rVV10": -5.1, "HSE06-D3(BJ)": null, "rev-vdW-DF2": null, "RPBE": null, "ωB97M-V on a cluster": null}}]}, {"of": "Backwards from the path's end over the saddle.", "rates": [{"celsius": 25, "log10_per_second": {"r²SCAN+rVV10": -18.8, "HSE06-D3(BJ)": -18.9, "rev-vdW-DF2": -16.0, "RPBE": -15.2, "ωB97M-V on a cluster": -22.8}, "spread_in_decades": 6.8}, {"celsius": 250, "log10_per_second": {"r²SCAN+rVV10": -4.9, "HSE06-D3(BJ)": -5.0, "rev-vdW-DF2": -3.3, "RPBE": -2.9, "ωB97M-V on a cluster": -7.2}, "spread_in_decades": 3.9}, {"celsius": 600, "log10_per_second": {"r²SCAN+rVV10": 2.5, "HSE06-D3(BJ)": 2.5, "rev-vdW-DF2": 3.5, "RPBE": 3.7, "ωB97M-V on a cluster": 1.1}, "spread_in_decades": 2.4}]}]}, "states": {"about": "All of these are r²SCAN+rVV10's, unless a key names another method. An atom's number is its place in the cell, and a bonded neighbour is any atom within about 1.3 times the sum of the covalent radii, which at a saddle can be a mere contact. Energies count from the surface before the step, with any arriving gas far away. An imaginary wavenumber is from DFT's curvature along a direction that the optimiser's model gave, so its size is roughly a lower limit. Stiff vibrations are the harmonic ones above 1300 cm⁻¹, of the atoms around the reacting bonds alone. A slab's gap and edges are those of the whole thin slab at its k-points, surface states and underside included, so they aren't the material's own. Those points omit Γ, so they can overstate even the slab's gap, and serve only to compare states. Where a molecule has no bound empty level, its LUMO is a state of its box. The dipole is the whole cell's, and is positive where its positive end is on top. Bader's charges are left out where their basins were doubtful, and on a slab with covalent bonds between like atoms, where their signs can mislead. Hirshfeld's are on another scale, and are usually several times smaller. ", "in_order": [{"state": "the surface before the step", "is": "a minimum", "lengths_Å": {"Si49–Si52": 2.42}, "bonded_neighbours_Å": {"Si49": "Br73 2.22, Si41 2.35, Si48 2.35, Si52 2.42", "Si52": "Br76 2.22, Si43 2.35, Si44 2.35, Si49 2.42"}, "hirshfeld_charges_e": {"Si49": 0.08, "Si52": 0.08}, "gap_eV": {"r²SCAN+rVV10": 1.48, "HSE06-D3(BJ)": 1.93}, "band_edges_from_the_vacuum_eV": {"r²SCAN+rVV10": {"highest_filled": -5.95, "lowest_empty": -4.47}, "HSE06-D3(BJ)": {"highest_filled": -6.26, "lowest_empty": -4.33}}, "dipole_e_Å": -0.5}, {"state": "the arriving gas", "is": "a molecule of HF", "lengths_Å": {"F81–H82": 0.92}, "stiff_vibrations_per_cm": [4055], "bonded_neighbours_Å": {"F81": "H82 0.92", "H82": "F81 0.92"}, "hirshfeld_charges_e": {"F81": -0.22, "H82": 0.22}, "homo_lumo_gap_eV": {"r²SCAN+rVV10": 9.72, "HSE06-D3(BJ)": 10.73}}, {"state": "the adsorbed complex", "is": "a minimum off the path, the lowest that was found with the gas whole, which may lie at another site", "energy_eV": -0.25, "lengths_Å": {"F81–H82": 0.94, "H82–Br73": 2.25, "F81–Si41": 2.81}, "stiff_vibrations_per_cm": [3553], "bonded_neighbours_Å": {"Si41": "Si49 2.35, Si37 2.36, Si50 2.36, Si34 2.38", "Br73": "Si49 2.26", "F81": "H82 0.94", "H82": "F81 0.94"}, "hirshfeld_charges_e": {"Si41": 0.0, "Br73": -0.03, "F81": -0.16, "H82": 0.12}, "gap_eV": {"r²SCAN+rVV10": 1.5, "HSE06-D3(BJ)": 1.95}, "dipole_e_Å": -0.43}, {"state": "the path's start", "is": "a minimum", "energy_eV": -0.21, "lengths_Å": {"Si49–F81": 4.88, "Si52–H82": 3.97, "F81–H82": 0.93, "Si49–Si52": 2.41}}, {"state": "the saddle", "is": "a saddle", "energy_eV": 1.72, "lengths_Å": {"Si49–F81": 1.81, "Si52–H82": 1.84, "F81–H82": 1.13, "Si49–Si52": 2.84}, "angles_deg": {"H82–F81–Si49": 83, "Si52–Si49–F81": 74, "F81–H82–Si52": 158, "Si49–Si52–H82": 45}, "imaginary_wavenumber_per_cm": 1000, "stiff_vibrations_per_cm": [1434], "bonded_neighbours_Å": {"Si49": "F81 1.81, Br73 2.28, Si41 2.34, Si48 2.34, Si52 2.84", "Si52": "H82 1.84, Br76 2.28, Si43 2.34, Si44 2.34, Si49 2.84", "F81": "H82 1.13, Si49 1.81", "H82": "F81 1.13, Si52 1.84"}, "hirshfeld_charges_e": {"Si49": 0.16, "Si52": 0.05, "F81": -0.08, "H82": 0.06}, "gap_eV": {"r²SCAN+rVV10": 1.52, "HSE06-D3(BJ)": 1.97}, "dipole_e_Å": -0.48}, {"state": "the path's end", "is": "a minimum", "energy_eV": -0.26, "lengths_Å": {"Si49–F81": 1.6, "Si52–H82": 1.51, "F81–H82": 2.19, "Si49–Si52": 3.39}, "stiff_vibrations_per_cm": [2010], "bonded_neighbours_Å": {"Si49": "F81 1.60, Br73 2.23, Si48 2.36, Si41 2.36", "Si52": "H82 1.51, Br76 2.20, Si43 2.33, Si44 2.33", "F81": "Si49 1.60", "H82": "Si52 1.51"}, "hirshfeld_charges_e": {"Si49": 0.21, "Si52": 0.14, "F81": -0.18, "H82": -0.1}, "gap_eV": {"r²SCAN+rVV10": 1.51, "HSE06-D3(BJ)": 1.96}, "dipole_e_Å": -0.53}]}, "structures": {"about": "Positions in Å of the reacting groups and the atoms that hold them, with the vacuum along +z. The minima and saddles are r²SCAN+rVV10's. The slab is periodic in its plane, so two bonded atoms may be printed a cell apart.", "the path's start": "Si41 4.14 6.73 13.72; Si43 4.01 1.42 13.72; Si44 6.73 4.14 13.71; Si48 1.42 4.01 13.72; Si49 3.22 4.93 14.92; Si52 4.93 3.23 14.91; Br73 2.73 5.44 17.03; Br76 5.42 2.72 17.03; F81 5.33 5.34 19.30; H82 5.14 4.96 18.47", "the saddle": "Si41 4.18 6.72 13.69; Si43 4.01 1.40 13.71; Si44 6.76 4.14 13.70; Si48 1.43 3.97 13.69; Si49 2.98 5.17 14.98; Si52 4.99 3.16 14.88; Br73 1.53 6.63 15.96; Br76 5.60 2.55 16.99; F81 3.38 4.77 16.70; H82 4.11 4.04 16.22", "the path's end": "Si41 4.14 6.74 13.74; Si43 4.02 1.32 13.69; Si44 6.83 4.13 13.69; Si48 1.42 4.01 13.74; Si49 2.79 5.36 15.10; Si52 5.18 2.97 14.86; Br73 1.38 6.78 16.09; Br76 5.37 2.76 17.04; F81 3.35 4.81 16.50; H82 4.13 4.02 14.61"}, "run_times": ["search for the step's paths with the learned potential PET-MAD and D3(BJ) (82 atoms): 3,540 s on 16 vCPUs (AMD EPYC).", "starts for a second search with the learned potential PET-MAD and D3(BJ) (82 atoms): 257 s on 8 vCPUs (AMD EPYC).", "searches for saddles and their ends with a learned potential, and not DFT (82 atoms): 32 s on one shared H100.", "single points on a second search's paths with the learned potential PET-MAD and D3(BJ) (82 atoms): 43 s on 4 vCPUs (Intel Xeon).", "search for the lowest product with the learned potential PET-MAD and D3(BJ) (82 atoms): 191 s on 16 vCPUs (AMD EPYC).", "first guesses at the step's saddles with the learned potential PET-MAD and D3(BJ) (82 atoms): 273 s on 16 vCPUs (AMD EPYC).", "relaxations with a learned potential, and not DFT (82 atoms): 49 s on one shared H100.", "checks of the proposed structures with the learned potential PET-MAD and D3(BJ) (82 atoms): 21 s on 8 vCPUs (AMD EPYC).", "single points of a molecule or a capped cluster in HSE06-D3(BJ), ωB97M-V, r²SCAN+rVV10, in a triple-zeta basis, in PySCF, 4 runs (23 to 25 atoms): 252 to 324 s each on 16 vCPUs (AMD EPYC).", "single points of a molecule or a capped cluster in HSE06-D3(BJ), ωB97M-V, r²SCAN+rVV10, in a triple-zeta basis, in PySCF (2 atoms): 10 s on 8 vCPUs (AMD EPYC)."]}